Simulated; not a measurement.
{"material": "amorphous Si₄₆B₃₀P₂₄ oxide", "nominal_atomic_percent": {"B": 10.1, "O": 66.33, "P": 8.08, "Si": 15.49}, "how_its_cells_were_made": "The learned potential PET-MAD-S 1.6 cooled 6 melts of about 99 atoms (starting temperature 4200 to 4500 K) at 120 K/ps, with its pressure corrected to DFT's, to 45% of their starting temperature, and then to 300 K in a few ps. VASP, in r²SCAN+rVV10 without spin, then relaxed each glass's atoms and volume at 0 K. Springs kept the hot anions from pairing. So fast a quench leaves more disorder than a real glass has, and the composition may really crystallise or unmix.", "cell": "Number 2 of 6. One cell's values scatter about the glass's.", "atoms_in_the_cell": {"B": 10, "O": 67, "P": 8, "Si": 16}, "structure": {"method": "A learned potential's quench, last relaxed in r²SCAN+rVV10 by our DFT code.", "cubic_cell_side_angstrom": 11.132, "positions_angstrom": {"B": [[4.89, 10.66, 4.86], [5.11, 6.2, 5.43], [7.97, 0.22, 0.7], [0.64, 0.86, 5.52], [1.61, 4.93, 2.29], [2.63, 2.4, 6.33], [8.03, 8.31, 2.94], [9.69, 4.42, 0.18], [2.47, 0.0, 4.29], [10.24, 6.83, 10.69]], "O": [[10.52, 1.32, 4.92], [0.31, 0.39, 6.94], [6.16, 8.88, 8.1], [8.49, 4.04, 10.85], [3.52, 4.62, 9.19], [4.63, 9.2, 10.27], [1.12, 8.73, 7.22], [2.62, 6.62, 7.82], [0.85, 10.28, 1.67], [0.56, 4.4, 3.02], [8.49, 2.46, 8.81], [1.36, 1.7, 1.03], [6.42, 2.9, 4.8], [5.15, 4.9, 5.84], [3.56, 10.8, 5.08], [1.61, 9.06, 9.91], [1.62, 1.94, 5.58], [6.31, 2.86, 10.26], [5.12, 5.09, 1.35], [3.78, 2.14, 9.86], [7.15, 9.19, 3.42], [6.95, 7.96, 10.45], [8.7, 2.84, 3.81], [0.36, 6.78, 10.07], [9.88, 5.77, 0.31], [5.36, 9.76, 1.58], [2.22, 7.53, 5.28], [2.46, 2.73, 7.64], [1.22, 10.91, 4.77], [5.52, 0.1, 3.77], [10.29, 7.04, 7.33], [10.02, 9.55, 7.72], [1.1, 7.85, 0.98], [5.67, 7.22, 6.13], [4.95, 6.83, 9.16], [4.68, 2.57, 1.21], [6.71, 3.32, 2.38], [8.93, 0.45, 7.38], [3.13, 10.87, 0.58], [2.67, 0.55, 3.04], [3.75, 8.81, 7.07], [4.44, 3.71, 3.42], [11.03, 8.43, 2.99], [5.48, 0.49, 10.92], [10.58, 3.96, 5.38], [9.57, 7.99, 10.6], [7.43, 0.25, 1.96], [8.22, 10.16, 0.06], [10.61, 3.48, 0.53], [2.47, 8.77, 2.93], [10.58, 0.33, 9.34], [6.61, 1.49, 7.37], [8.87, 7.69, 3.9], [1.42, 3.21, 9.96], [10.55, 8.71, 5.42], [8.68, 2.68, 6.41], [4.33, 6.45, 4.31], [10.89, 6.39, 4.49], [8.3, 1.39, 0.1], [2.26, 6.05, 2.77], [3.89, 2.57, 5.75], [7.51, 5.1, 4.04], [2.73, 6.82, 10.49], [8.23, 8.0, 1.65], [1.93, 4.33, 1.12], [5.66, 9.89, 5.68], [1.97, 5.07, 5.09]], "P": [[10.76, 8.38, 7.03], [1.49, 7.76, 10.53], [7.38, 3.67, 3.8], [1.23, 8.87, 2.17], [10.37, 0.01, 7.94], [8.04, 1.76, 7.5], [5.2, 3.81, 2.03], [10.35, 7.77, 4.22]], "Si": [[6.36, 10.41, 2.68], [2.03, 0.36, 1.59], [8.2, 8.55, 0.12], [2.47, 7.91, 6.84], [4.92, 3.52, 5.01], [4.61, 10.33, 0.27], [5.68, 8.23, 9.51], [5.33, 8.7, 6.72], [1.04, 3.15, 0.39], [3.47, 6.21, 9.15], [7.9, 2.64, 10.32], [9.68, 2.64, 5.13], [2.74, 6.33, 4.3], [0.45, 4.87, 4.56], [2.79, 3.18, 9.12], [5.05, 2.04, 10.81]]}}, "density": {"method": "The volume that VASP's r²SCAN+rVV10 gave after the learned potential's quench.", "known_error": "It was 4% from the measured density (root mean square) in 45 oxide glasses and dense films.", "g_per_cm3": 2.26}, "thermal_conductivity": {"method": "Calculated by the harmonic theory of Allen and Feldman, in r²SCAN+rVV10 without spin, by our plane-wave PAW DFT code. That relaxed the cell's atoms again at its volume, to 0.003 eV/Å, and found its force constants by perturbation theory, at 500 eV and Γ. They were interpolated to 4×4×4 wavevectors, with the long-ranged forces of the Born charges. A mode's diffusivity sums its couplings to the others by the heat flux, and we gave that sum's delta function a Gaussian's standard deviation of 1.6 meV, which is four spacings of the lower half of the modes. The modes have Bose–Einstein statistics, and the structure is frozen at every temperature. Anharmonicity, the long free paths of sound waves, any electrons' heat and a film's interfaces are left out.", "known_error": "It usually reads low, and it failed its check on films. For about 55 bulk oxide glasses at room temperature, it gave a median 0.8 of the measured value, and 0.65 to 1.1 for eight in ten. About a quarter of those were measured as diffusivities, which we multiplied by our own heat capacities. For 19 oxide and nitride films the median was 0.8 too, but that range was 0.5 to 1.6, and it predicted the changes between one laboratory's films no better than assuming none. In–Zn and In–Ga–Zn oxides read 0.45 to 0.75, and no oxide of Hf or Zr could be checked. Other temperatures are nearly unchecked, and the cold values can be much lower still, as Si₃N₄'s was at 100 K.", "at_300_k_w_per_m_k": 0.737, "along_x_y_and_z_at_300_k_w_per_m_k": [0.704, 0.735, 0.77], "by_temperature_w_per_m_k": {"100 K": 0.37, "150 K": 0.508, "200 K": 0.607, "250 K": 0.68, "300 K": 0.737, "400 K": 0.818, "500 K": 0.871, "600 K": 0.908}}, "dielectric_response": {"method": "Perturbation theory in r²SCAN+rVV10 by our DFT code, on a shifted 2×2×2 mesh, with the ions' part from the harmonic modes at Γ. One soft mode can dominate that part in a cell.", "known_error": "These weren't themselves checked against measurements. In 356 oxide cells both constants were a median 2% above those of a method in VASP, whose static constant erred by about 25% against measured oxides. That one was 1.6 to 1.8 times too high for five of nine films with much La or Zr, and only 0.4 to 0.6 of the four highest measured constants, those of Nb₂O₅, SrTa₂O₆, LaLuO₃ and a bismuth borate.", "electronic_dielectric_constant": 2.22, "static_dielectric_constant": 4.02, "mean_born_charges_e": {"B": 2.33, "O": -1.54, "P": 3.4, "Si": 3.29}}, "run_times": ["r²SCAN+rVV10 relaxation, perturbation theory with a field and Allen–Feldman sums in our DFT code (101 atoms): 493 s on 16 vCPUs (AMD EPYC)."]}